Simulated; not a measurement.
{"formula": "AgCdVO4", "space_group": "Pnma", "property": "Bader charges", "method": {"name": "r²SCAN, with Bader's analysis of the density", "program": "our DFT code", "known_error": "In our tests on over 100 crystals, our DFT code's and VASP's mean charges of an element differed by 0.01 e in the median, and by about 0.3 e at most, in perchlorates, where our DFT code's match a calculation with all the electrons."}, "notes": ["Sites are numbered by element in the order of the structure's list, and are given only where an element's atoms differ by 0.05 e or more.", "A Bader charge is not an oxidation state: in a salt it's usually smaller, and in an alloy it also counts how the atoms share the space.", "Our own script averages the atoms' charges, and gives any maximum of the density on a bond between two like atoms of a non-metal or metalloid to those atoms.", "The remaining notes are on the crystal's structure and ground state.", "r²SCAN puts Cu's and Ag's filled d levels too high, so such a compound's gap is typically 0.8 to 1.5 eV too narrow, and can close."], "values": {"mean_charges_e": {"Ag": 0.7, "Cd": 1.41, "V": 2.24, "O": -1.09}, "charges_of_unlike_sites_e": {"O1": -1.13, "O2": -1.11, "O3": -1.05}, "mean_basin_volumes_Å3": {"Ag": 18.3, "Cd": 14.2, "V": 7.3, "O": 13.5}}, "structure": {"cell": {"a": 9.849, "b": 6.988, "c": 5.445}, "sites": [["Ag", "4c", 0.1496, 0.25, 0.4962], ["Cd", "4a", 0, 0, 0], ["V", "4c", 0.3217, 0.25, 0.0106], ["O", "4c", 0.1442, 0.25, 0.0556], ["O", "4c", 0.3744, 0.25, 0.706], ["O", "8d", 0.117, 0.5536, 0.6545]], "relaxed_in": "r²SCAN", "starting_structure": "a measured one from the Crystallography Open Database"}, "ground_state": {"method": "r²SCAN", "program": "our DFT code", "energy_above_hull_meV_per_atom": 0, "magnetic_order": "none"}, "run_times": {"this_property": ["Our DFT code, r²SCAN single point with Bader charges (28 atoms, 108 k-points): 15 s on 16 vCPUs (AMD EPYC)."]}}